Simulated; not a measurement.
{"what": "The least recoil energy that knocks Hf off a surface, as in sputtering and in the ion step of plasma atomic layer etching", "surface": "hydroxylated monoclinic HfO₂(-111), with 2.3 terminal OH, 2.3 bridging OH and 2.3 H₂O per nm²", "kick": "It's given to the Hf atom, along the outward normal.", "series": "Other records change the material, its ending, the modifier, its coverage, the kicked atoms or the angle.", "method": "Born–Oppenheimer molecular dynamics in plane-wave PAW DFT, with r²SCAN in VASP, a cutoff of 400 eV and no dipole correction. It has Γ alone, Gaussian smearing of 0.08 eV, whose free energy it follows, and the PAW files H, Hf_pv and O.", "search": "The kicked atoms are given one common velocity, and the rest start still, at 0 K. Velocity Verlet moves them on VASP's forces, with no thermostat and a time step that keeps each move under about 0.1 Å. As bonds stretch, the electrons are solved again from spin-polarised starts, and a lower state is taken. A trial near the threshold then goes back to about where that state became the lower. The energy that it still gains is added to the outward motion of the kicked atoms and their ligands. A trial ends once the leading atom has turned back, or has come clear, with whatever it carries, by 2.5 Å more than the covalent radii's sum and at least 4 Å, or by 0.8 Å less once it's over the whole slab and pulled by under 0.2 eV/Å. One that does neither in 1.6 ps or 700 steps, or that nears the slab's next image, counts as not leaving. One that is clear counts as leaving if it has energy to spare. That is its kinetic energy along the normal, less the binding that remains and the numerical drift of the total energy, of which a hot molecule, or one with atoms that weren't kicked, is charged only its rise's share. The binding comes from the slab and the fragment calculated apart, each neutral and as it stands. Kicks are tried until one that takes it off and one that doesn't lie within 6%. That assumes that a stronger kick never does less, which can fail where the atom runs into others or can take them with it. Where that seemed likely, a weaker kick was tried too.", "limits": "This is one site and one direction, and counts only the first flight. What leaves is taken to be neutral, and the electrons stay in their lowest state that was found. Their total spin is free to change, which a real flight may be too quick for, and would then cost more. There are no vibrations, which would spread the threshold, and no spin–orbit coupling, which would lower it for a heavy open-shell atom. It isn't the ion energy at which sputtering begins, since an ion passes on only part of its energy, and that has to be turned outwards.", "check_against_measurements": "Three thresholds in r²SCAN were checked against electron-beam damage. A threshold's largest part is the energy to free an atom, which was checked by 24 elements' cohesive energies, without zero-point or spin–orbit terms. In r²SCAN those are a mean of 0.36 eV (6%) off, and the differences between elements 0.51 eV (25%), of which 94% have the right sign. The three thresholds meet the marks that were set beforehand, and those differences miss theirs, of 20%. Neither check has a surface of this sort, so it's unchecked.", "slab": "Hf₃₆H₂₄O₈₄, over 131 Å². The slab was cut from the bulk crystal, with 3 trilayers, of which the lowest is held. Water was partly split on it, at places that were sought with the learned potential PET-MAD and ranked in r²SCAN+rVV10. Its back has the same ending, which is held too. Its lattice is r²SCAN+rVV10's, from our DFT code. Its free atoms were relaxed in r²SCAN in VASP, to a largest force of 0.03 eV/Å.", "threshold_in_r²SCAN": {"eV": 20.3, "between_eV": [19.76, 20.85], "found": "as the middle of those two kicks, to within 2.7%", "the_Hf_leaves_just_above_it_as": "HfO(OH)₂", "note": "After a kick of 19.76 eV, HfO(OH)₂ turns back, with any bonds to the slab stretched far or broken. It then still has 1.3 eV of sideways motion, and wasn't followed further, so it might bounce off, and a kick under this threshold remove it in the end."}, "the_kicked_atoms": {"about": "In r²SCAN, before the kick. Bonds are judged by distance, up to 1.25 times the covalent radii's sum, but none is counted between a compound's cations, and only one for an H on a non-metal. Bader's charges scatter by about 0.1 e between like atoms.", "kicked_mass_Da": 178.5, "depth_of_the_Hf_under_the_highest_atom_Å": 2.31, "bonds_to_the_rest_Å": {"Hf–O": [1.98, 2.05, 2.11, 2.14, 2.16, 2.18]}, "in_the_way": "Going straight, a kicked Hf would pass 1.85 Å from O 124. They're 2.16 Å apart at rest, and their covalent radii sum to 2.41. That atom is carried off too.", "Bader_charges_e": {"the_kicked_Hf": 2.63, "mean_of_the_atoms_that_hold_it": {"O": -1.31}}, "the_slab's_gap_on_these_k_points_eV": 4.93}, "frozen_removal_energy": {"about": "The energy to take the kicked atoms far away with every atom frozen, theirs and the slab's, as single points on the r²SCAN structure. The slab and the free atoms are each neutral, and each the lowest that a few starting spins led to. The other methods start from r²SCAN's electronic states, and only rVV10 has long-range dispersion. Nothing relaxes, so it's more than a desorption energy.", "eV": {"r²SCAN": 24.72, "r²SCAN+rVV10": 25.07, "PBEsol": 24.89, "RPBE": 22.3, "HSE06": 24.78}, "the_methods": "agree that it costs energy", "spread_eV": 2.77, "spread_%_of_r²SCAN's": 11.2, "moments_in_r²SCAN_μB": {"free Hf": 2, "the slab that is left": 4.0}}, "trials_in_r²SCAN": [{"kick_eV": 19.76, "outcome": "the Hf turned back, while still moving fast sideways", "after_fs": 614, "steps_calculated": 660, "highest_rise_Å": 5.2, "drift_of_the_total_energy_%_of_the_kick": 12.7}, {"kick_eV": 20.85, "outcome": "HfO(OH)₂ leaves", "after_fs": 357, "steps_calculated": 346, "highest_rise_Å": 6.09, "binding_that_remains_eV": 0.09, "spare_eV": 0.61, "drift_of_the_total_energy_%_of_the_kick": 6.5}, {"kick_eV": 22.0, "outcome": "HfO(OH)₂ leaves", "after_fs": 340, "steps_calculated": 319, "highest_rise_Å": 6.66, "binding_that_remains_eV": 0.03, "spare_eV": 1.42, "drift_of_the_total_energy_%_of_the_kick": 5.7}, {"kick_eV": 34.91, "outcome": "HfO(OH)₂ leaves", "after_fs": 137, "steps_calculated": 118, "highest_rise_Å": 5.5, "kinetic_energy_along_the_normal_eV": 14.16, "binding_that_remains_eV": 0.15, "spare_eV": 13.71, "drift_of_the_total_energy_%_of_the_kick": 1.6}], "the_slowest_flight_that_left": {"about": "In r²SCAN, after the kick of 20.85 eV. The rise, the kinetic energy and the pull are along the normal, for the centre of mass of the kicked atoms with any ligands that hung on them, less any that have broken away. Their moment is that within the PAW spheres, which hold only part of it.", "columns": ["fs", "rise_Å", "kinetic_energy_eV", "the_cell's_potential_energy_eV", "pull_back_eV_per_Å", "moment_μB"], "rows": [[11.8, 0.55, 18.56, 2.1, 7.15, 0.0], [23.8, 1.06, 14.55, 5.05, 8.19, 0.0], [35.8, 1.5, 11.02, 7.38, 7.54, 0.0], [52.3, 2.02, 7.68, 9.51, 4.44, 0.0], [70.3, 2.51, 5.83, 11.53, 5.41, 0.0], [94.3, 3.02, 3.06, 12.48, 3.16, 0.0], [122.8, 3.51, 2.43, 12.62, 1.74, 0.0], [155.8, 4.0, 14.58, 0.76, 0.0], [194.89, 4.51, 1.21, 14.86, 2.86, 0.0], [249.37, 5.0, 0.76, 14.49, 0.55, 0.0], [298.88, 5.5, 1.65, 15.14, -0.18, 0.0], [346.42, 6.0, 0.63, 15.43, 0.64, 0.0]], "hardest_pull_eV_per_Å": 8.19, "at_a_rise_of_Å": 1.06, "as_HfO(OH)₂_comes_clear": {"angle_from_the_normal_deg": 41, "kinetic_energy_of_its_sideways_motion_eV": 0.72, "kinetic_energy_of_its_rotation_and_vibration_eV": 2.22, "kinetic_energy_of_the_slab_eV": 3.67, "largest_move_of_an_atom_of_the_slab_Å": 2.7}}, "least_energy_of_a_particle_that_could_give_the_kick": {"about": "By the kinematics of one elastic head-on collision, from the r²SCAN threshold. They hold only for one direct hit from behind the atom, as by an electron that has crossed a thin foil, and aren't thresholds for a plasma's ions.", "an_ion_eV": {"He": 237.0, "Ne": 55.6, "Ar": 34.0, "Kr": 23.3, "Xe": 20.8}, "an_electron_keV": 885.0}, "tests_of_the_method": {"The frozen removal energy in r²SCAN on a shifted 2×2 mesh": {"eV": 24.73, "difference_eV": 0.01, "difference_%": 0.0}}, "structure": {"about": "In Å, with atoms counted from 0.", "cell": [[11.87, 0.0, 0.0], [-4.945, 11.033, 0.0], [0.0, 0.0, 25.4]], "symbols": ["H", "H", "H", "H", "H", "H", "H", "H", "H", "O", "O", "O", "O", "O", "O", "H", "H", "H", "O", "O", "O", "O", "O", "O", "O", "O", "O", "Hf", "Hf", "Hf", "Hf", "Hf", "Hf", "O", "O", "O", "O", "O", "O", "Hf", "Hf", "Hf", "Hf", "Hf", "Hf", "O", "O", "O", "O", "O", "O", "O", "O", "O", "O", "O", "O", "O", "O", "O", "O", "O", "O", "Hf", "Hf", "Hf", "O", "O", "O", "Hf", "Hf", "Hf", "Hf", "Hf", "Hf", "O", "O", "O", "Hf", "Hf", "Hf", "O", "O", "O", "O", "O", "O", "O", "O", "O", "O", "O", "O", "O", "O", "O", "O", "O", "O", "Hf", "Hf", "Hf", "Hf", "Hf", "Hf", "O", "O", "O", "O", "O", "O", "Hf", "Hf", "Hf", "Hf", "Hf", "Hf", "O", "O", "O", "O", "O", "O", "O", "O", "O", "H", "H", "H", "O", "O", "O", "O", "O", "O", "H", "H", "H", "H", "H", "H", "H", "H", "H"], "positions": [[6.436, 7.677, 2.0], [5.781, 0.335, 2.001], [0.175, 4.016, 2.002], [3.403, 8.965, 2.148], [2.74, 1.61, 2.149], [9.008, 5.277, 2.155], [2.27, 3.106, 2.204], [2.93, 10.46, 2.204], [8.532, 6.772, 2.204], [3.746, 9.864, 2.249], [3.085, 2.509, 2.249], [-2.521, 6.178, 2.25], [7.226, 7.679, 2.548], [6.57, 0.337, 2.549], [0.964, 4.016, 2.55], [-3.86, 9.795, 2.774], [7.351, 2.435, 2.778], [1.745, 6.111, 2.779], [-3.345, 10.486, 3.223], [2.26, 6.805, 3.224], [7.866, 3.129, 3.224], [-0.58, 7.831, 3.784], [10.631, 0.476, 3.784], [5.026, 4.154, 3.785], [4.208, 0.469, 3.934], [4.867, 7.824, 3.936], [-1.398, 4.146, 3.936], [-1.699, 9.63, 4.337], [9.511, 2.274, 4.338], [3.906, 5.952, 4.338], [-1.828, 6.225, 4.42], [4.438, 9.903, 4.42], [3.778, 2.548, 4.42], [-2.974, 8.031, 4.483], [8.237, 0.675, 4.486], [2.632, 4.353, 4.487], [1.75, 1.951, 4.561], [2.41, 9.307, 4.561], [8.016, 5.628, 4.565], [6.253, 0.118, 4.598], [6.913, 7.473, 4.598], [0.649, 3.796, 4.598], [1.161, 7.751, 4.899], [0.501, 0.396, 4.9], [6.766, 4.074, 4.9], [6.476, 9.449, 5.198], [5.815, 2.093, 5.198], [0.21, 5.771, 5.199], [0.077, 9.586, 5.479], [-0.583, 2.231, 5.48], [5.682, 5.909, 5.48], [-2.731, 10.466, 5.805], [2.873, 6.789, 5.806], [8.479, 3.11, 5.806], [3.742, 2.849, 6.461], [-1.862, 6.527, 6.461], [4.403, 10.204, 6.461], [7.276, 7.514, 6.845], [6.616, 0.158, 6.845], [1.011, 3.836, 6.845], [0.208, 0.296, 7.016], [0.868, 7.651, 7.016], [6.473, 3.974, 7.016], [6.118, 9.351, 7.361], [5.458, 1.995, 7.361], [-0.147, 5.673, 7.361], [4.867, 7.767, 7.602], [4.207, 0.412, 7.603], [-1.398, 4.09, 7.602], [5.998, 5.972, 7.616], [0.393, 9.649, 7.616], [-0.267, 2.294, 7.616], [2.908, 7.16, 7.809], [8.513, 3.482, 7.809], [-2.697, 10.837, 7.809], [-1.565, 9.04, 7.818], [4.04, 5.362, 7.818], [9.645, 1.685, 7.819], [2.792, 3.777, 8.041], [-2.814, 7.455, 8.041], [8.397, 0.099, 8.041], [8.035, 5.478, 8.403], [1.769, 1.801, 8.403], [2.43, 9.156, 8.403], [1.629, 5.617, 8.563], [7.234, 1.939, 8.563], [-3.976, 9.294, 8.563], [-1.095, 6.602, 8.94], [5.171, 10.279, 8.94], [4.511, 2.924, 8.94], [6.021, 6.318, 9.627], [-0.245, 2.64, 9.627], [0.416, 9.995, 9.627], [3.224, 7.218, 9.941], [8.83, 3.54, 9.941], [-2.381, 10.896, 9.941], [2.435, 3.68, 10.19], [-3.17, 7.358, 10.19], [8.04, 0.002, 10.19], [7.745, 5.377, 10.523], [2.14, 9.055, 10.523], [1.48, 1.699, 10.523], [1.988, 5.644, 10.801], [7.593, 1.966, 10.801], [-3.617, 9.322, 10.801], [6.507, 3.817, 10.868], [0.241, 0.139, 10.868], [0.902, 7.494, 10.868], [0.003, 5.094, 10.907], [6.268, 8.771, 10.908], [5.608, 1.416, 10.907], [-1.129, 6.899, 10.973], [5.136, 10.577, 10.973], [4.476, 3.221, 10.973], [-1.27, 3.499, 11.084], [4.995, 7.176, 11.084], [-0.61, 10.854, 11.084], [4.034, 5.303, 11.468], [9.639, 1.625, 11.468], [-1.571, 8.98, 11.468], [9.49, 5.302, 11.618], [3.884, 8.98, 11.618], [3.224, 1.624, 11.618], [6.647, 6.338, 12.188], [0.382, 2.66, 12.188], [1.042, 10.015, 12.188], [0.9, 3.356, 12.637], [7.165, 7.034, 12.637], [1.56, 10.712, 12.637], [1.669, 5.398, 12.843], [-3.936, 9.076, 12.843], [7.274, 1.719, 12.843], [5.157, 3.246, 13.146], [-0.448, 6.925, 13.146], [5.817, 10.603, 13.146], [5.966, 2.636, 13.197], [6.627, 9.994, 13.198], [0.361, 6.316, 13.198], [5.506, 4.145, 13.265], [-0.101, 7.825, 13.265], [11.109, 0.47, 13.265], [2.459, 5.389, 13.398], [-3.146, 9.068, 13.398], [8.063, 1.712, 13.398]], "held_atoms": [0, 1, 2, 3, 4, 5, 6, 7, 8, 9, 10, 11, 12, 13, 14, 15, 16, 17, 18, 19, 20, 21, 22, 23, 24, 25, 26, 27, 28, 29, 30, 31, 32, 33, 34, 35, 36, 37, 38, 39, 40, 41, 42, 43, 44, 45, 46, 47, 48, 49, 50, 51, 52, 53], "kicked_atoms": [114], "direction_of_the_kick": [0, 0, 1], "moves_of_over_0.2_Å_by_the_end_of_the_trial_at_20.85_eV": {"O 89": [-0.08, -0.21, 0.02], "O 91": [-0.02, -0.63, 0.17], "O 92": [0.13, 0.21, 0.02], "O 94": [-0.19, 0.1, 0.02], "O 96": [-0.13, -0.13, 0.11], "O 97": [-0.01, -0.22, 0.12], "Hf 99": [-0.21, -0.03, -0.21], "Hf 101": [0.05, -0.24, -0.07], "Hf 104": [0.01, -0.23, 0.18], "O 105": [-0.21, -0.04, -0.18], "O 106": [0.18, -0.24, 0.34], "O 107": [0.03, 0.12, -0.51], "O 108": [0.05, 0.25, 0.31], "Hf 111": [0.27, 0.09, -0.3], "Hf 114": [-1.32, 1.83, 6.09], "Hf 115": [-0.17, -0.12, 0.1], "O 117": [-0.07, -0.14, -0.16], "O 118": [1.08, 2.56, 5.78], "O 120": [-0.61, -1.01, 4.01], "O 124": [-4.49, 2.72, 6.29], "O 125": [-0.05, -0.35, 0.08], "H 126": [-5.69, 1.35, 5.78], "H 128": [-0.05, -0.55, 0.29], "O 129": [0.5, 1.16, -0.34], "O 130": [0.16, -0.75, 0.04], "O 131": [0.38, 0.25, -0.04], "O 132": [0.17, 0.33, -0.08], "O 133": [0.08, 0.4, -0.24], "O 134": [-0.87, 1.38, -0.53], "H 135": [0.19, 0.39, -0.06], "H 136": [-1.03, 2.33, 0.05], "H 137": [0.2, 0.61, -0.21], "H 138": [0.11, 0.36, -0.3], "H 139": [-0.1, 0.45, -0.49], "H 140": [-2.58, 0.75, -0.32], "H 141": [0.36, 1.0, -0.2], "H 142": [0.2, -0.89, -0.03], "H 143": [0.93, 1.6, 2.04]}}, "run_times": ["r²SCAN relaxation in VASP (144 atoms): 893 s on 32 vCPUs (AMD EPYC).", "single point in VASP (r²SCAN), 7 runs (138 to 144 atoms): 164 to 3,606 s each on 32 vCPUs (AMD EPYC, Intel Xeon).", "single points of a free atom or molecule in VASP, in several spin states (r²SCAN), 4 runs (1 to 6 atoms): 144 to 712 s each on 16 vCPUs (AMD EPYC, Intel Xeon).", "a leg of a r²SCAN trajectory in VASP, 22 runs (144 atoms): 1,432 to 5,155 s each on 32 vCPUs (AMD EPYC, Intel Xeon).", "single points in VASP (r²SCAN, r²SCAN+rVV10, PBEsol, RPBE), 2 runs (143 to 144 atoms): 217 to 1,182 s each on 32 vCPUs (AMD EPYC).", "single points of a free atom or molecule in VASP, in several spin states (r²SCAN, r²SCAN+rVV10, PBEsol, RPBE) (1 atoms): 642 s on 16 vCPUs (AMD EPYC).", "r²SCAN single point in VASP, with Bader's charges by critic2 (144 atoms): 165 s on 32 vCPUs (AMD EPYC).", "single points in VASP (r²SCAN, HSE06), 2 runs (143 to 144 atoms): 1,145 to 3,421 s each on 32 vCPUs (AMD EPYC).", "single points of a free atom or molecule in VASP, in several spin states (r²SCAN, HSE06) (1 atoms): 798 s on 16 vCPUs (Intel Xeon)."]}